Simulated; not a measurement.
{"property": "core-level binding energies and their shifts (XPS)", "surface": "hydroxylated α-Al₂O₃(1-102), with 4.1 terminal OH and 4.1 bridging OH per nm²", "species": "aniline (aniline), adsorbed whole. Its N is bonded to 1 Al of the surface. It donates 2 hydrogen bonds.", "structure_from": "r²SCAN+rVV10 in our DFT code relaxed it, after a search with a learned potential. It's the lowest structure found in which the adsorbate stays whole, and its reactions, which may lead lower, weren't searched for. In that functional it lies at -2.06 eV from the clean slab and the free adsorbate.", "series": ["Core levels after adsorption of aniline on hydroxylated Al₂O₃, changing its form and face", "Core levels after adsorption of aniline on α-Al₂O₃(1-102), changing how the surface is ended"], "slab": "The slab was cut from the bulk crystal, with 3 layers of five planes, of which the lowest is held. Water was split on it, at places that were sought with the learned potential PET-MAD and ranked in r²SCAN+rVV10. Its back has the same ending, which is held too. Here its cell has 27 H, 100 O, 60 Al, N and 6 C in all, on 1.22 nm², which makes 0.82 of the added species per nm². The clean face is metastable, as a rearranged form of a slab of 180 atoms lies about 0.3 eV lower in r²SCAN+rVV10.", "definition": "A binding energy is the energy that takes one electron out of that atom's core shell, with the other electrons relaxed and the nuclei held, as in the main line of an X-ray photoelectron spectrum (XPS). It counts from the clean face's vacuum level, with the substrate's own lines held where they are on the clean face, as spectra are aligned in practice. A measured spectrum counts from the sample's Fermi level, and so lies several eV lower, so it's the distances between the lines here, the substrate's included, that compare with one. A shift is this line less the other, so that a positive one is a higher binding energy. Its initial-state part is the change in the depth of the shell's Kohn–Sham level without a hole, and its final-state part is the rest, which is negative where the hole is better screened. Satellites, multiplets and vibrations are left out.", "method": "Plane-wave PAW DFT in VASP 6.6.1, in r²SCAN, HSE06 and PBEsol, all on that one structure, with a cutoff of 450 eV, real-space projectors, Gaussian smearing of 0.05 eV, the Γ point, and the Coulomb kernel cut off across the vacuum. The PAW files are H, O, Al_GW, N_GW and C. Each energy is the difference of two self-consistent total energies, with and without the hole (ΔSCF). The hole is spherical and has no spin, and the rest of the core is frozen. The runs have no spin. The electron leaves the slab. Our own classical correction turns the thin slab, with a hole in every cell, into a thick solid with one hole. It treats the hole as a charge in a layered dielectric (after Komsa and Pasquarello, Phys. Rev. Lett. 110, 095505, 2013), whose permittivity is the slab's own answer to a field in r²SCAN. With a hole the bands' fillings are held, with few or no empty bands, so VASP's warnings of too few bands and of their order are expected. The energy is minimised until a step gains under 3 meV, or for at most 16 steps (twice, if those still gain over 30), in PBEsol from the ground state's orbitals, and then in each other functional from the last one's. That aims at the state which grows out of the ground state, though where the hole pulls an empty level down, electrons can drift into it. Charges are Bader's, from critic2, and count the hole's own. They're only a rough guide to a shift, since a hole makes its atom's basin swell, and the border between two atoms of one element moves easily. So a species' gain of Bader electrons overstates what the hole draws from the slab, most of all where its atom is bonded to the surface. A bond here is a distance within about 0.4 Å of the sum of two covalent radii.", "scale": "The calculation gives only differences, so each functional is made to match one measured line of each element, which no shift depends on: N 1s at 405.52 eV in NH3 gas (as given by Jana and Herbert, 2023); C 1s at 290.84 eV in CH4 gas (as given by Wang and Chong, 2025); Al 2p3/2 at 72.7 eV from the Fermi level in aluminium (as given by Preobrajenski et al., 2021), with HSE06 made to match r²SCAN on AlCl3 gas instead; O 1s at 539.9 eV in H2O gas (as given by Ozaki et al., 2016). ", "known_errors": "Our lab check was on OH, water and small molecules on oxides, half of them on TiO₂. r²SCAN missed 14 measured shifts between two lines of one element in one sample by 0.30 eV on average, or 11% of their mean size (HSE06 by 0.31 eV and PBEsol by 0.29 eV), and by 1.1 at most, and had the right sign in 14 of the 14 of 0.2 eV or more. It missed 4 distances between lines of unlike elements by 0.34 eV on average, or 0.16% (HSE06 by 0.26 eV and PBEsol by 0.53 eV), and by 0.5 at most. That met our own marks. The scale of Al is set in a metallic crystal, and carries over to other materials less well. On such scales r²SCAN's binding energies of gases were off from measurements by -0.1 to +0.1 eV for Sn, -1.2 to -0.3 eV for Ti, -1.1 to -0.3 eV for Cr, +0.3 to +0.4 eV for Fe and +0.2 to +0.9 eV for Co (at most 0.3%), and no other element was tested. A distance between such a line and another element's has that error too, and shifts between like compounds should be surer. On the molecules by which we chose the PAW files, r²SCAN's shifts differed on average from those of all-electron PySCF, whose whole core relaxes, by 0.04 eV for N (1%; 8 molecules; 0.02 eV in the final-state part alone), 0.05 eV for C (1%; 10 molecules; 0.03 eV in the final-state part alone), 0.15 eV for Al (6%; 6 molecules; 0.09 eV in the final-state part alone) and 0.03 eV for O (2%; 8 molecules; 0.05 eV in the final-state part alone). In tests on a few insulators and semiconductors, a line moved by 0.03 eV on average and 0.16 at most with the holes twice as far apart, at the same coverage (21 holes, in PBEsol); by 0.03 eV on average and 0.10 at most with a thicker slab (9 holes, in PBEsol); by 0.01 eV on average and 0.08 at most with a finer k-mesh (15 holes, in PBEsol); by 0.03 eV on average and 0.13 at most with a cutoff of 600 eV and exact projectors (9 holes, in r²SCAN). Between our thin slabs of one compound, the distance of the substrate's own lines from each other varies by up to about 0.4 eV (0.7 in SrTiO₃). No shift of a surface species from a free molecule was checked against measurements, and such a one also has the error of the face's vacuum level. The lines are for this coverage, and include the field of the species in the other cells. In three PBEsol tests outside metals, a quarter of the coverage moved a line by 0.14 to 0.37 eV, or 14 to 27% of the species' change to the vacuum level. A line also depends on its structure: bonds 0.02 Å shorter moved one molecule's Hf 4f by 0.22 eV.", "substrate": {"about": "Its own lines are of a hole on one atom near the clean slab's middle, which is only 6 Å under its outermost atoms, moved by their initial-state shifts to the mean of that element's atoms there.", "binding_energy_eV": {"Al 2p3/2": {"r²SCAN": 78.97, "HSE06": 78.89, "PBEsol": 78.68}, "O 1s": {"r²SCAN": 535.82, "HSE06": 535.76, "PBEsol": 535.87}}, "electronic_permittivity_in_the_slab's_middle_in_r²SCAN": 3.1, "change_of_the_vacuum_level_from_the_clean_face's_in_r²SCAN_eV": -0.33}, "lines": [{"line": "N 1s", "atom": "N1", "which_is": "N in aniline, bonded to 2 H and C, and to Al of the surface", "atoms_like_it_with_itself": 1, "bond_lengths_ang": {"H": [1.03, 1.03], "C": [1.43], "surface Al": [2.03]}, "hydrogen_bonds": ["donated to O, 1.83 Å from the H", "donated to O, 1.81 Å from the H"], "height_over_the_clean_face's_outermost_heavy_atom_ang": 0.3, "binding_energy_eV": {"r²SCAN": 404.54, "HSE06": 404.6, "PBEsol": 404.5}, "shifts": [{"from": "free aniline's N bonded to 2 H and C", "eV": {"r²SCAN": -0.74, "HSE06": -0.67, "PBEsol": -0.81}, "initial-state_part_in_r²SCAN_eV": 0.49, "final-state_part_in_r²SCAN_eV": -1.23}], "in_r²SCAN": {"bader_charge_without_and_with_the_hole_e": [-1.48, -1.39], "species'_gain_of_bader_electrons_with_the_hole": 0.17, "correction_for_the_hole's_images_already_included_eV": 3.08}}, {"line": "C 1s", "atom": "C2", "which_is": "C in aniline, bonded to 2 C and N", "atoms_like_it_with_itself": 1, "bond_lengths_ang": {"C": [1.39, 1.39], "N": [1.43]}, "height_over_the_clean_face's_outermost_heavy_atom_ang": 1.3, "binding_energy_eV": {"r²SCAN": 290.88, "HSE06": 290.96, "PBEsol": 290.88}, "shifts": [{"from": "free aniline's C bonded to N and 2 C", "eV": {"r²SCAN": -0.46, "HSE06": -0.45, "PBEsol": -0.52}, "initial-state_part_in_r²SCAN_eV": 0.57, "final-state_part_in_r²SCAN_eV": -1.03}], "in_r²SCAN": {"bader_charge_without_and_with_the_hole_e": [0.32, -0.87], "species'_gain_of_bader_electrons_with_the_hole": 0.11, "correction_for_the_hole's_images_already_included_eV": 3.24}}, {"line": "C 1s", "atom": "C3", "which_is": "C in aniline, bonded to H and 2 C", "atoms_like_it_with_itself": 5, "bond_lengths_ang": {"H": [1.08], "C": [1.39, 1.39]}, "height_over_the_clean_face's_outermost_heavy_atom_ang": 1.9, "binding_energy_eV": {"r²SCAN": 289.69, "HSE06": 289.77, "PBEsol": 289.71}, "shifts": [{"from": "free aniline's C bonded to H and 2 C (the one at 289.86 eV in r²SCAN, 1.39 and 1.40 Å from its heavy neighbours)", "eV": {"r²SCAN": -0.17, "HSE06": -0.15, "PBEsol": -0.24}, "initial-state_part_in_r²SCAN_eV": 0.7, "final-state_part_in_r²SCAN_eV": -0.87}], "in_r²SCAN": {"bader_charge_without_and_with_the_hole_e": [-0.06, -1.27], "species'_gain_of_bader_electrons_with_the_hole": 0.11, "range_of_the_like_atoms'_initial-state_shifts_from_this_one_eV": [-0.02, 0.11], "correction_for_the_hole's_images_already_included_eV": 3.26}}, {"line": "Al 2p3/2", "atom": "Al4", "which_is": "surface Al bonded to 5 O, and to N of the species", "atoms_like_it_with_itself": 1, "bond_lengths_ang": {"O": [1.78, 1.88, 1.97, 2.0, 2.0], "species N": [2.03]}, "height_over_the_clean_face's_outermost_heavy_atom_ang": -1.6, "binding_energy_eV": {"r²SCAN": 79.0, "HSE06": 78.95, "PBEsol": 78.71}, "shifts": [{"from": "the substrate's own line", "eV": {"r²SCAN": 0.04, "HSE06": 0.05, "PBEsol": 0.04}, "initial-state_part_in_r²SCAN_eV": 0.02, "final-state_part_in_r²SCAN_eV": 0.02}], "in_r²SCAN": {"bader_charge_without_and_with_the_hole_e": [2.5, 2.91], "correction_for_the_hole's_images_already_included_eV": 2.85}}], "agreement_of_the_functionals": {"shifts_whose_sign_they_agree_on": 3, "shifts_whose_sign_they_disagree_on": 0, "other_shifts_within_0.1_eV_of_zero_in_one_or_more": 1, "their_mean_span": "0.08 eV, or 23% of the shifts' mean size"}, "clean_face's_top_atoms'_binding_energies_in_r²SCAN_eV": ["Al bonded to 6 O, 1.5 Å deep: 79.19", "Al bonded to 5 O, 1.8 Å deep: 79.44", "Al bonded to 6 O, 3.1 Å deep: 79.00"], "structure": {"about": "In Å, with z along the outward normal. The atoms with lines are numbered, and the rest of the species and the slab's nearest atoms follow.", "cell_ang": [[10.798, 0.0, 0.0], [0.674, 11.272, 0.0], [0.0, 0.0, 27.0]], "atoms": ["N1 0.00 0.00 0.00", "C2 -0.89 0.48 1.02", "C3 -1.88 -0.35 1.54", "Al4 -0.63 0.25 -1.92", "C -0.78 1.79 1.48", "C -1.67 2.27 2.43", "C -2.68 1.46 2.93", "C -2.77 0.14 2.49", "H 0.14 -1.02 0.10", "H 0.91 0.49 0.06", "H 0.01 2.43 1.09", "H -1.57 3.30 2.77", "H -3.38 1.84 3.66", "H -3.54 -0.51 2.88", "H -1.94 -1.38 1.21", "O -1.63 1.71 -1.68", "O 2.05 1.85 -0.28", "O -0.41 -2.73 -0.26", "O 0.91 1.05 -2.63", "O -2.12 -1.00 -1.58", "O -1.43 0.13 -3.75", "O 0.14 -1.47 -2.59", "H -1.81 -1.69 -0.95", "H 0.76 2.91 -0.95", "H 2.70 2.17 0.34", "H -2.35 3.58 0.40", "H -0.49 -3.45 0.37", "H -4.20 -0.11 0.41", "O 2.59 -0.58 -1.68", "Al -1.65 -1.75 -3.42", "Al -2.49 1.62 -3.36", "Al 2.70 1.27 -1.87", "Al 1.64 -0.62 -3.35", "O 0.37 3.54 -1.60", "Al 0.25 -3.25 -1.85", "O -2.22 4.20 -0.32", "Al 0.77 2.71 -3.45", "O -1.02 2.87 -3.79", "O -4.75 -0.40 -0.32"]}, "run_times": ["the ground state of a slab in VASP, in PBEsol and then r²SCAN and then HSE06, with its answer to a field (194 atoms): 1,609 s on 16 vCPUs (Intel Xeon).", "a core hole of a slab in VASP, in PBEsol and then r²SCAN and then HSE06, 4 runs (194 atoms): 858 to 1,461 s each on 16 vCPUs (AMD EPYC, Intel Xeon)."]}